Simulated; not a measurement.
{"material": "amorphous Si₇₅Mg₂₅ oxide", "nominal_atomic_percent": {"Mg": 9.09, "O": 63.64, "Si": 27.27}, "how_its_cells_were_made": "The learned potential PET-MAD-S 1.6 cooled 6 melts of about 99 atoms (starting temperature 3600 to 4400 K) at 79 to 96 K/ps, with its pressure corrected to DFT's, to 45% of their starting temperature, and then to 300 K in a few ps. VASP, in r²SCAN+rVV10 without spin, then relaxed each glass's atoms and volume at 0 K. Springs kept the hot anions from pairing. So fast a quench leaves more disorder than a real glass has, and the composition may really crystallise or unmix.", "cells": 6, "density": {"method": "The volume that VASP's r²SCAN+rVV10 gave after the learned potential's quench.", "known_error": "It was 4% from the measured density (root mean square) in 45 oxide glasses and dense films.", "g_per_cm3": 2.47}, "thermal_conductivity": {"method": "Calculated by the harmonic theory of Allen and Feldman, in r²SCAN+rVV10 without spin, by our plane-wave PAW DFT code. That relaxed each cell's atoms again at its volume, to 0.003 eV/Å, and found its force constants by perturbation theory, at 500 eV and Γ. They were interpolated to 4×4×4 wavevectors, with the long-ranged forces of the Born charges. A mode's diffusivity sums its couplings to the others by the heat flux, and we gave that sum's delta function a Gaussian's standard deviation of 1.5 meV, which is four spacings of the lower half of the modes. The modes have Bose–Einstein statistics, and the structure is frozen at every temperature. Anharmonicity, the long free paths of sound waves, any electrons' heat and a film's interfaces are left out.", "known_error": "It usually reads low, and it failed its check on films. For about 55 bulk oxide glasses at room temperature, it gave a median 0.8 of the measured value, and 0.65 to 1.1 for eight in ten. About a quarter of those were measured as diffusivities, which we multiplied by our own heat capacities. For 19 oxide and nitride films the median was 0.8 too, but that range was 0.5 to 1.6, and it predicted the changes between one laboratory's films no better than assuming none. In–Zn and In–Ga–Zn oxides read 0.45 to 0.75, and no oxide of Hf or Zr could be checked. Other temperatures are nearly unchecked, and the cold values can be much lower still, as Si₃N₄'s was at 100 K.", "numerical_tests": "In tests on three to fourteen oxide cells each, other k-points, a higher cutoff or HSE06 moved the value at 300 K by under 2%. Twice the atoms moved Al₂O₃'s by 2%, and SiO₂'s by −1 ± 8%. VASP's force constants, with our own sum, agreed within 3% in two cells.", "cautions": ["Some of these results are doubtful; see the notes after them."], "at_300_k_w_per_m_k": 0.979, "its_standard_error_over_the_cells": 0.03, "by_cell_at_300_k_w_per_m_k": {"1": 0.919, "2": 1.03, "3": 0.913, "4": 0.929, "5": 1.05, "6": 1.03}, "thermal_diffusivity_at_300_k_mm2_per_s": 0.517, "by_temperature_w_per_m_k": {"100 K": 0.479, "150 K": 0.676, "200 K": 0.812, "250 K": 0.908, "300 K": 0.979, "400 K": 1.07, "500 K": 1.13, "600 K": 1.17}, "notes_on_the_results": {"cautions": ["In cells 1, 2 and 4, some interpolated modes away from Γ are imaginary, and are left out."]}}, "minimum_thermal_conductivity": {"method": "Cahill and Pohl's formula, for comparison, with the speeds of sound from Voigt's averages of VASP's r²SCAN+rVV10 elastic constants. For those a learned potential proposed how the ions follow a strain.", "known_error": "For about 75 oxides and nitrides, the value at 300 K was a median 1.0 times the measured one, and 0.7 to 1.6 for eight in ten. Such cells' Young's moduli average about a fifth under the measured ones, so the speeds are probably a tenth low.", "longitudinal_and_transverse_speeds_km_per_s": [6.15, 3.59], "at_300_k_w_per_m_k": 1.1, "at_high_temperature_w_per_m_k": 1.3}, "thermodynamics": {"method": "Our harmonic sums over the same r²SCAN+rVV10 modes of our DFT code, at constant volume.", "known_error": "They weren't checked against measurements. They leave out anharmonicity, expansion, the glass transition and the configurational entropy.", "heat_capacity_j_per_g_k": {"100 K": 0.272, "150 K": 0.433, "200 K": 0.567, "250 K": 0.677, "300 K": 0.768, "400 K": 0.903, "500 K": 0.994, "600 K": 1.05}, "vibrational_entropy_at_300_k_j_per_k_and_mole_of_atoms": 14.5, "zero_point_energy_mev_per_atom": 98.5}, "vibrations": {"method": "Our sums over the same harmonic r²SCAN+rVV10 modes and Allen–Feldman diffusivities of our DFT code, with the cells pooled. A participation ratio is 1 where all atoms share a mode's energy equally.", "known_error": "They weren't checked against measurements. In four cells of various glasses, VASP's wavenumbers agreed within about 5 cm⁻¹ (root mean square). So small a cell describes the lowest band poorly, and overstates a localised mode's participation ratio.", "columns": ["per cent of the modes", "their mean diffusivity in mm²/s", "per cent of the conductivity at 300 K", "their mean participation ratio at Γ", "per cent of the infrared intensity at Γ, by the Born charges of every cell"], "by_wavenumber_per_cm": {"0 to 100": [5.4, 0.987, 16.5, 0.45, 0.2], "100 to 200": [12.4, 0.735, 27.4, 0.47, 1.1], "200 to 300": [13.3, 0.588, 21.8, 0.44, 2.7], "300 to 400": [13.4, 0.459, 15.3, 0.47, 5.2], "400 to 500": [12.1, 0.35, 9.2, 0.46, 10.9], "500 to 600": [7.8, 0.271, 3.9, 0.36, 6.3], "600 to 700": [5.2, 0.255, 2.0, 0.33, 3.1], "700 to 800": [5.8, 0.243, 1.7, 0.28, 4.8], "800 to 900": [4.5, 0.128, 0.6, 0.17, 7.0], "900 to 1000": [4.9, 0.11, 0.4, 0.11, 16.6], "1000 to 1100": [7.4, 0.187, 0.7, 0.18, 24.8], "1100 to 1200": [6.0, 0.258, 0.6, 0.17, 14.1], "1200 to 1300": [1.8, 0.219, 0.1, 0.08, 3.2], "1300 to 1400": [0.1, 0.032, 0.0, null, 0.0]}}, "dielectric_response": {"method": "Perturbation theory in r²SCAN+rVV10 by our DFT code, on a shifted 2×2×2 mesh, with the ions' part from the harmonic modes at Γ. One soft mode can dominate that part in a cell, so these are medians over every cell.", "known_error": "These weren't themselves checked against measurements. In 356 oxide cells both constants were a median 2% above those of a method in VASP, whose static constant erred by about 25% against measured oxides. That one was 1.6 to 1.8 times too high for five of nine films with much La or Zr, and only 0.4 to 0.6 of the four highest measured constants, those of Nb₂O₅, SrTa₂O₆, LaLuO₃ and a bismuth borate.", "electronic_dielectric_constant": 2.32, "static_dielectric_constant": 5.5, "mean_born_charges_e": {"Mg": 2.01, "O": -1.65, "Si": 3.18}}, "run_times": ["r²SCAN+rVV10 relaxation, perturbation theory with a field and Allen–Feldman sums in our DFT code, 6 runs (99 atoms): 363 to 450 s each on 16 vCPUs (AMD EPYC)."]}